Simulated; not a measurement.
{"material": "amorphous Si₈₀Al₂₀ oxynitride with 71% N", "family": "silicate glasses and oxynitrides", "design": {"base": "Si", "second": "Al", "second_percent": 20, "third": null, "third_percent": 0, "fourth": null, "fourth_percent": 0, "nitrogen": 71}, "nominal_atomic_percent": {"Al": 8.33, "N": 41.44, "O": 16.93, "Si": 33.3}, "method": "One cell of this glass, which learned potentials quenched from the melt and DFT then relaxed. One cell's values scatter about the glass's. Springs kept the hot anions from pairing. So fast a quench leaves more disorder than a real glass has, and the composition may really crystallise or unmix. VASP then calculated the cells in r²SCAN+rVV10 at one k-point, without spin. A cell counts as relaxed if no force is over 0.15 eV/Å. A learned potential proposes how the ions follow a strain or a field, and directions in which it slides are pinned. That can leave one cell's modulus a fifth too high. The moduli are Voigt's averages, an upper bound. Neighbours are counted within 1.32 times the cation's usual distance to its three nearest anions, and their means are over the cations. The mean bond length averages each kind of bond's median. The formation energy is from the elements' crystals and molecules, whose runs had their own cutoff and k-meshes, with no correction. The electrons' responses are plain r²SCAN's. The spectrum is of independent electrons on a finer mesh, with the empty bands raised by HSE06's shift. Tauc's line is fitted where α is 30,000 to 200,000 per cm, and no gap is given where it ends well below the cells' lowest transitions. The index is at 633 nm, from ε∞ in a finite field, with that spectrum's dispersion.", "check_against_measurements": {"summary": "Against measurements on dense films and bulk glasses of oxides and oxynitrides, this method's mean error, and its root-mean-square error in a change, were: density 1% low and 5% (45 cases); Young's modulus 18% low and 21% (29 cases); index 1% high and 3% (34 cases); dielectric constant κ 3% low and 37% (76 cases); Tauc gap 13% low and 23% (31 cases, and 1 with no value). Over amorphous materials of all sorts, they were 1% high and 2% for 50 bond lengths, and 1% high and 13% for 53 coordination numbers. No formation energy or thermal conductivity was compared.", "properties": {"density": {"bar": "met", "least_change_taken_as_resolved": "12%"}, "Young's modulus": {"bar": "missed, with an error in a change of 21% (23% among films), against a bar of 11% and 64% for predicting no change", "least_change_taken_as_resolved": "26%"}, "refractive index": {"bar": "missed, with an error in a change of 4.1% among films, against a bar of 3.5% and 19% for predicting no change", "least_change_taken_as_resolved": "7%"}, "dielectric constant κ": {"bar": "missed, with an error in a change of 37% (45% among films), against a bar of 15% and 90% for predicting no change", "least_change_taken_as_resolved": "45%"}, "Tauc gap": {"bar": "missed, with an error in a change of 23%, against a bar of 9% and 39% for predicting no change", "least_change_taken_as_resolved": "26%"}, "mean bond length": {"bar": "missed, with an error in a change of 2.7% among films, against a bar of 2% and 22% for predicting no change", "least_change_taken_as_resolved": "4%"}, "mean coordination number": {"bar": "missed, with an error in a change of 13% (15% among films), against a bar of 10% and 69% for predicting no change", "least_change_taken_as_resolved": "17%"}}}, "atoms_in_the_cell": {"Al": 9, "N": 41, "O": 18, "Si": 33}, "density_g_per_cm3": 2.949, "youngs_modulus_gpa": 215.232, "mean_coordination": 4.024, "mean_bond_length_angstrom": 1.747, "formation_energy_ev_per_atom": -1.646, "static_dielectric_constant": 7.809, "refractive_index": 1.895, "tauc_gap_ev": 5.087, "bulk_modulus_gpa": 141.687, "shear_modulus_gpa": 86.312, "electronic_dielectric_constant": 3.506, "hse06_gap_between_levels_at_gamma_ev": 4.604, "failures": [], "structure_from_the_learned_potential": {"cubic_cell_side_angstrom": 10.468, "positions_angstrom": {"Al": [[0.963, 9.719, 0.5], [3.869, 10.243, 10.201], [4.473, 4.654, 3.632], [5.669, 9.862, 2.293], [1.268, 5.117, 2.978], [0.504, 2.773, 6.887], [9.456, 9.335, 6.284], [1.386, 7.763, 8.369], [0.339, 6.053, 5.737]], "N": [[7.191, 10.413, 3.181], [0.002, 4.662, 7.036], [0.491, 7.632, 6.613], [8.313, 7.025, 2.363], [1.632, 2.695, 0.804], [9.539, 1.753, 2.109], [6.845, 8.577, 9.189], [5.726, 7.28, 6.921], [9.334, 9.153, 8.224], [6.648, 6.984, 4.219], [5.543, 4.631, 7.781], [5.761, 5.379, 2.225], [5.571, 0.119, 0.463], [9.69, 1.52, 7.381], [5.804, 2.576, 9.587], [8.095, 6.328, 8.03], [8.498, 4.626, 0.945], [8.106, 9.729, 0.878], [1.659, 6.061, 4.463], [10.267, 5.271, 9.419], [9.243, 5.848, 4.793], [5.55, 9.246, 5.019], [2.15, 9.281, 7.574], [0.592, 6.014, 1.509], [7.038, 4.803, 5.862], [0.309, 0.618, 9.832], [7.863, 4.08, 3.256], [4.617, 3.42, 5.127], [4.28, 6.665, 4.134], [4.206, 2.206, 1.497], [8.074, 0.13, 5.881], [7.209, 2.019, 1.434], [2.273, 6.002, 8.461], [6.805, 2.272, 6.943], [2.804, 8.772, 4.947], [3.698, 0.7, 6.135], [1.401, 8.147, 10.178], [3.767, 4.27, 10.049], [7.849, 0.857, 9.199], [1.363, 3.065, 8.546], [2.665, 10.295, 1.049]], "O": [[2.3, 7.835, 2.492], [1.887, 2.74, 5.789], [0.407, 10.024, 5.522], [3.127, 6.392, 0.712], [3.012, 0.92, 9.065], [3.914, 2.795, 7.586], [4.669, 6.979, 9.312], [8.961, 2.927, 5.349], [10.329, 8.992, 1.765], [4.533, 9.553, 8.521], [3.026, 4.391, 2.492], [8.243, 3.647, 8.66], [1.863, 1.416, 3.081], [8.491, 8.526, 4.856], [0.409, 3.645, 3.111], [4.206, 0.177, 3.297], [8.995, 7.307, 10.417], [5.342, 8.213, 1.993]], "Si": [[8.325, 7.068, 4.104], [5.531, 6.911, 2.887], [3.274, 10.457, 7.669], [5.406, 8.088, 8.422], [7.215, 2.355, 8.624], [6.644, 5.809, 7.216], [8.94, 8.295, 1.352], [1.42, 1.902, 9.725], [5.891, 3.618, 6.337], [8.357, 4.388, 4.841], [9.495, 0.406, 8.685], [8.426, 3.14, 1.932], [7.492, 5.376, 2.156], [1.465, 8.945, 6.061], [1.127, 4.747, 8.468], [4.005, 10.003, 4.887], [3.137, 0.926, 2.191], [8.181, 0.653, 1.962], [9.792, 5.663, 0.481], [3.174, 3.528, 1.04], [7.236, 9.797, 4.728], [1.763, 7.2, 1.067], [8.393, 7.864, 8.841], [3.453, 5.943, 9.676], [9.14, 4.926, 8.213], [0.705, 2.302, 2.304], [2.647, 7.331, 3.998], [4.685, 3.583, 8.794], [3.441, 2.48, 6.041], [5.702, 1.89, 0.677], [8.348, 1.701, 6.313], [5.457, 7.532, 5.268], [7.046, 10.061, 10.051]]}}, "structure_relaxed_by_dft": {"cubic_cell_side_angstrom": 10.459, "positions_angstrom": {"Al": [[0.958, 9.713, 0.501], [3.866, 10.233, 10.199], [4.469, 4.642, 3.629], [5.654, 9.852, 2.309], [1.264, 5.119, 2.981], [0.501, 2.774, 6.876], [9.462, 9.303, 6.278], [1.404, 7.758, 8.355], [0.331, 6.059, 5.735]], "N": [[7.188, 10.395, 3.175], [10.458, 4.662, 7.032], [0.473, 7.652, 6.61], [8.291, 7.019, 2.355], [1.627, 2.704, 0.805], [9.534, 1.754, 2.106], [6.843, 8.567, 9.194], [5.719, 7.282, 6.92], [9.319, 9.154, 8.213], [6.642, 6.967, 4.222], [5.53, 4.628, 7.767], [5.742, 5.366, 2.21], [5.568, 0.114, 0.473], [9.681, 1.525, 7.377], [5.795, 2.573, 9.582], [8.088, 6.325, 8.027], [8.49, 4.619, 0.939], [8.124, 9.72, 0.868], [1.654, 6.06, 4.469], [10.262, 5.261, 9.416], [9.234, 5.842, 4.785], [5.55, 9.237, 5.004], [2.171, 9.273, 7.558], [0.58, 6.017, 1.515], [7.037, 4.796, 5.866], [0.305, 0.62, 9.827], [7.848, 4.075, 3.247], [4.615, 3.419, 5.115], [4.278, 6.655, 4.139], [4.2, 2.208, 1.504], [8.077, 0.122, 5.876], [7.206, 2.008, 1.436], [2.276, 5.998, 8.441], [6.803, 2.264, 6.934], [2.808, 8.765, 4.937], [3.703, 0.701, 6.128], [1.395, 8.144, 10.16], [3.759, 4.266, 10.042], [7.842, 0.857, 9.192], [1.368, 3.064, 8.536], [2.658, 10.286, 1.052]], "O": [[2.299, 7.819, 2.491], [1.884, 2.735, 5.783], [0.411, 10.028, 5.506], [3.111, 6.379, 0.705], [3.001, 0.919, 9.065], [3.921, 2.784, 7.572], [4.668, 6.976, 9.312], [8.951, 2.925, 5.341], [10.33, 8.973, 1.772], [4.535, 9.551, 8.53], [3.017, 4.394, 2.494], [8.227, 3.648, 8.658], [1.861, 1.422, 3.084], [8.496, 8.512, 4.85], [0.403, 3.65, 3.112], [4.207, 0.185, 3.297], [8.98, 7.293, 10.407], [5.339, 8.205, 1.998]], "Si": [[8.314, 7.059, 4.097], [5.521, 6.894, 2.883], [3.283, 10.457, 7.666], [5.409, 8.084, 8.424], [7.206, 2.348, 8.619], [6.636, 5.805, 7.211], [8.935, 8.282, 1.354], [1.416, 1.902, 9.712], [5.885, 3.609, 6.331], [8.344, 4.386, 4.828], [9.483, 0.409, 8.679], [8.418, 3.134, 1.926], [7.473, 5.369, 2.141], [1.471, 8.952, 6.049], [1.127, 4.743, 8.459], [4.008, 9.991, 4.884], [3.129, 0.929, 2.19], [8.183, 0.644, 1.962], [9.779, 5.66, 0.482], [3.169, 3.53, 1.043], [7.238, 9.787, 4.724], [1.753, 7.197, 1.06], [8.393, 7.861, 8.83], [3.451, 5.937, 9.661], [9.129, 4.92, 8.208], [0.704, 2.308, 2.305], [2.644, 7.32, 3.997], [4.678, 3.581, 8.786], [3.442, 2.476, 6.028], [5.697, 1.889, 0.682], [8.346, 1.694, 6.302], [5.448, 7.524, 5.263], [7.046, 10.054, 10.049]]}}, "run_times": ["melt and quench on the learned potential PET-MAD-S 1.6 (with VASP's single points, to correct its pressure), 5 runs (101 to 103 atoms): 7,047 to 7,834 s each on 4 vCPUs (AMD EPYC).", "r²SCAN+rVV10 relaxation in VASP, 6 runs (101 to 103 atoms): 173 to 440 s each on 16 vCPUs (AMD EPYC, Intel Xeon).", "r²SCAN response to a field in VASP, 4 runs (101 to 103 atoms): 384 to 820 s each on 16 vCPUs (AMD EPYC, Intel Xeon).", "r²SCAN+rVV10 force constants in VASP, 4 runs (101 to 103 atoms): 318 to 781 s each on 16 vCPUs (AMD EPYC, Intel Xeon).", "r²SCAN+rVV10 elastic constants in VASP, 6 runs (101 to 103 atoms): 555 to 889 s each on 16 vCPUs (AMD EPYC, Intel Xeon).", "HSE06 levels in VASP, 4 runs (101 to 103 atoms): 107 to 156 s each on 16 vCPUs (AMD EPYC).", "r²SCAN optical spectrum in VASP, 4 runs (101 to 103 atoms): 425 to 546 s each on 16 vCPUs (AMD EPYC).", "melt and quench on the learned potential PET-MAD-S 1.6 (101 atoms): 3,283 s on 4 vCPUs (Intel Xeon)."]}